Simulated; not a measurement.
{"formula": "LaAuTe2", "space_group": "Pbcm", "property": "band gap", "method": {"name": "HSE06, without phonons or spin–orbit coupling, but for the values that name the coupling", "program": "dft", "known_error": "In our tests on 150 semiconductors to which it gave 1 to 4 eV, HSE06 missed the measured gap by 0.3 eV on average, and was up to about 1 eV too narrow in ionic ones."}, "notes": ["HSE06's band edges were sought on its k-mesh, at points where the ground state's bands lie at or near their edges, and where its own levels pointed to a narrower gap. So a place that symmetry doesn't fix is usually taken from those bands, and is only rough.", "The change that spin–orbit coupling makes to the gap is from HSE06 made self-consistent with it.", "In our tests on 16 gaps under 4 eV, HSE06 with the coupling was 0.2 eV narrower than measured on average, and it can be 1 eV narrower in an ionic crystal.", "Coordinates of k are in the reciprocal axes of the conventional cell."], "structure": {"cell": {"a": 6.837, "b": 8.085, "c": 8.445}, "sites": [["La", "4d", 0.1765, 0.0449, 0.25], ["Au", "4c", 0.4927, 0.25, 0], ["Te", "4c", 0.9083, 0.25, 0], ["Te", "4d", 0.3655, 0.4229, 0.25]], "relaxed_in": "r²SCAN+rVV10", "starting_structure": "a calculated one from the Open Quantum Materials Database"}, "values": {"band_gap_eV": 1.24, "gap_type": "indirect", "valence_top_at": "Γ", "conduction_bottom_at": "near k = (0, 0.02, 0.46)", "least_direct_gap_eV": 1.32, "least_direct_gap_at": "Γ", "band_gap_with_spin_orbit_eV": 1.01, "least_direct_gap_with_spin_orbit_eV": 1.12}, "ground_state": {"method": "r²SCAN+rVV10", "program": "dft", "energy_above_hull_meV_per_atom": 25, "band_gap_eV": 0.94, "band_gap_with_spin_orbit_eV": 0.75, "magnetic_order": "none"}, "run_times": {"this_property": ["HSE06 single point with band energies (16 atoms, 36 k-points, bands at 7 k-points): 49 s on 32 vCPUs (AMD EPYC).", "HSE06 single point with band energies (16 atoms, 8 k-points, bands at 1 k-point): 26 s on 16 vCPUs (AMD EPYC).", "HSE06+SOC single point with band energies (16 atoms, 8 k-points, bands at 1 k-point): 2.3 min on 32 vCPUs (AMD EPYC).", "Together these used 1.8 vCPU-hours."]}}